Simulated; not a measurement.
{"material": "amorphous SiO₂/largely crystalline HfO₂ with an oxide layer of 50% Ge and 50% Pm", "family": "dipole layers between amorphous silica and largely crystalline hafnia", "design": {"dopant": "Pm", "codopant": "Ge", "share": 50}, "added_cations_1e14_per_cm2": {"Ge": 3.63, "Pm": 3.63}, "method": "Learned potentials made this structure. NEP89 quenched the two films, and PET-MAD relaxed them, and then, with every mass set to 25 u, melted the middle of the stack at 5000 K, held it at 3200 K for 4.5 ps, cooled it to 1400 K in 9 ps and then to 100 K, and relaxed it. r²SCAN in our DFT code at 500 eV (PAW, Γ point, dipole correction) then relaxed it for up to 12 steps, towards 0.12 eV/Å. Atoms tagged 0 stayed where the potentials put them, and those tagged 2 moved as one body. The undoped stacks' and crystalline oxides' values were calculated beforehand in our DFT code, with the same PAW files. A threshold shift is the vacuum step of a blank, which is the same stack with a layer of HfO₂, less this stack's. The learned potential is poor for open 4f shells, so it melted La in place of Pm, and only the DFT relaxation tells the two apart. There Pm is trivalent, with its 4f electrons held in the core, so their levels are left out of the gap.", "check_against_measurements": "This method missed its check: for six elements, differences between mean shifts were 0.32 V off, where 0.25 was allowed and predicting no change gives 0.44. That supports a large change's direction, and not its size. The other quantities are unchecked. No measured shift was compared for Ge. No measured shift was compared for Pm.", "limits": "There is no silicon channel, gate metal or fixed charge, and the layer was put at the interface by hand. The potentials have no explicit long-range electrostatics. PET-MAD's energies favour large dipoles more than r²SCAN's do, so it probably exaggerates differences between layers. The slab's free faces can set its gap. The melt's height is fixed by an assumed volume for each oxide, which the added thickness mostly repeats.", "note": "This is one small glass. Its step scatters from glass to glass by 0.6 to 1.2 V, depending on the layer, so only the mean of many is a prediction. A state's shares are as our DFT code divides it among the atoms, and another division would give other shares.", "caution": "Some of these results are doubtful; see the notes after them.", "zero_of_the_shifts": "The blank only adds HfO₂ to HfO₂, which should shift nothing, yet its vacuum step lies 0.26 ± 0.05 V from that of the stack with no layer, for an unknown cause. So the zero of these shifts is unsure by about that much, and those from the blank were mostly more negative than the measured ones. This layer's mean shift is negative from the blank and positive from the stack with no layer, so the calculation doesn't show which way it moves a threshold.", "threshold_shift_of_all_cells_V": {"mean": -0.233, "standard_error": 0.072, "cells": 126, "mean_from_the_stack_with_no_layer": 0.036}, "r2SCAN": {"vacuum_step_hafnia_less_silica_eV": -1.3, "slab_gap_eV": 4.096, "highest_filled_state_shares": {"Si": 0.0, "O": 0.95, "Hf": 0.04, "Ge": 0.0, "Pm": 0.01}, "lowest_empty_state_shares": {"Si": 0.0, "O": 0.44, "Hf": 0.53, "Ge": 0.03, "Pm": 0.0}, "threshold_shift_V": -1.102, "largest_force_left_eV_per_angstrom": 0.291, "dopants": {"Ge": {"effective_coordination_number": 4.16, "oxygen_bond_angstrom": 1.769, "share_of_its_oxygens_on_Si": 0.29, "share_of_its_oxygens_on_Hf": 0.59}, "Pm": {"effective_coordination_number": 5.69, "oxygen_bond_angstrom": 2.41, "share_of_its_oxygens_on_Si": 0.3, "share_of_its_oxygens_on_Hf": 0.7}}, "Si_O_Si_bridges": 42, "oxygens_on_one_Si": 11, "O_O_bonds": 0}, "structure_from_the_learned_potentials": {"cell_angstrom": [10.5, 10.5, 29.0], "elements": "Si O O O O O Si Si Si O O Si O O O O Si O Si O O Si Si O O O Si O O Si O O Si Si O Si O Si O O Si Si Si O O O O O Si O O O O O O O O O Si O O O Si O Si O Si O O O Si O Hf Hf Hf O O O O O O O O O O O O Hf Hf Hf O O Hf Hf Hf O Hf Hf O Hf Hf O O O O O Hf O O O Hf Hf O Hf O O O Hf O Hf O O O O O O O O Hf O O O O O O Hf Hf Hf O Hf O O O O O Ge O O Ge O O Pm Ge O Pm O O O O O O Pm Pm O Ge O", "tags": "1110001011101001010110000001010001111000110010010101001010110110100101012222112221122111111211222121212111221111211122122111122222122121222111221111111111111111111111", "positions_angstrom": [[9.723, 6.561, 10.839], [8.993, 5.489, 9.803], [5.352, 9.384, 10.085], [1.648, 9.165, 5.503], [3.771, 7.743, 5.125], [7.476, 1.032, 5.766], [3.05, 2.644, 12.097], [8.667, 5.42, 8.18], [8.921, 7.11, 13.846], [1.112, 9.797, 13.387], [6.508, 3.605, 10.921], [5.131, 8.196, 5.912], [6.975, 0.171, 15.099], [7.151, 5.95, 8.06], [3.136, 3.356, 7.069], [4.57, 7.883, 12.27], [9.757, 3.975, 6.157], [6.371, 9.592, 12.857], [4.71, 3.02, 7.041], [4.113, 2.427, 10.913], [1.978, 4.407, 9.225], [0.182, 9.459, 6.119], [2.316, 7.725, 5.822], [6.136, 0.165, 7.789], [9.752, 8.157, 5.782], [8.655, 4.036, 7.346], [6.038, 0.501, 6.229], [2.858, 9.588, 11.186], [9.465, 2.635, 5.352], [1.945, 4.954, 10.771], [4.958, 1.707, 6.103], [1.26, 6.576, 5.402], [10.224, 6.617, 5.967], [4.118, 8.68, 10.791], [8.671, 1.424, 13.626], [5.55, 2.572, 10.135], [6.358, 9.905, 19.845], [5.891, 5.716, 7.071], [1.317, 1.88, 8.37], [0.708, 3.971, 6.874], [6.458, 10.326, 9.329], [3.79, 6.361, 12.803], [0.189, 0.71, 8.529], [9.818, 6.382, 7.538], [8.633, 10.159, 11.845], [0.458, 9.828, 7.695], [9.933, 0.17, 5.404], [6.415, 1.193, 10.188], [9.016, 1.282, 6.12], [1.808, 3.631, 11.7], [6.062, 6.858, 5.897], [10.305, 0.228, 10.008], [9.345, 1.273, 7.74], [4.539, 5.926, 7.962], [3.564, 7.565, 9.792], [2.402, 7.455, 7.432], [9.746, 8.108, 10.4], [9.585, 5.311, 5.229], [2.414, 10.215, 12.632], [3.286, 5.646, 11.429], [4.741, 8.423, 7.483], [3.803, 10.109, 13.503], [9.146, 9.633, 10.464], [5.104, 2.772, 8.585], [5.054, 9.1, 13.592], [5.697, 9.625, 5.406], [1.774, 3.389, 7.939], [0.732, 5.984, 10.982], [5.662, 4.224, 6.471], [8.94, 6.424, 12.278], [3.788, 7.325, 8.239], [7.91, 9.631, 9.39], [4.324, 4.467, 23.435], [7.824, 9.72, 23.453], [6.074, 1.803, 22.338], [7.824, 0.688, 22.06], [8.195, 2.901, 18.667], [6.739, 8.513, 17.581], [6.075, 8.425, 23.822], [4.325, 3.214, 21.85], [7.828, 8.469, 21.868], [9.666, 0.368, 16.219], [1.729, 9.549, 16.318], [6.072, 5.614, 23.867], [6.07, 0.368, 23.874], [2.323, 1.88, 16.289], [5.983, 1.927, 20.248], [3.106, 3.668, 17.086], [4.953, 6.308, 18.71], [7.31, 6.737, 16.491], [5.823, 7.467, 20.254], [4.324, 0.687, 22.053], [8.606, 4.792, 18.888], [0.941, 6.671, 19.199], [4.323, 9.721, 23.45], [0.823, 0.688, 22.054], [0.824, 4.468, 23.44], [7.763, 1.025, 19.464], [4.326, 8.466, 21.866], [5.905, 10.002, 16.657], [7.822, 4.467, 23.438], [1.086, 0.672, 18.315], [2.574, 0.371, 23.871], [9.653, 1.247, 20.316], [0.025, 4.901, 18.42], [5.644, 4.626, 19.661], [2.575, 7.057, 22.347], [9.57, 3.175, 23.813], [8.907, 9.752, 18.934], [4.741, 3.686, 15.978], [10.484, 5.213, 16.138], [0.702, 10.328, 20.052], [9.577, 8.427, 23.823], [7.667, 8.2, 19.521], [2.55, 6.953, 20.289], [5.11, 8.607, 15.115], [7.824, 5.942, 22.055], [9.573, 1.806, 22.342], [1.901, 4.704, 15.931], [9.575, 7.058, 22.348], [2.576, 5.616, 23.868], [3.235, 5.408, 18.129], [8.4, 4.96, 16.847], [9.453, 6.848, 20.077], [3.486, 2.753, 18.966], [2.575, 3.175, 23.806], [0.819, 3.215, 21.856], [9.575, 0.37, 23.875], [2.574, 1.804, 22.336], [7.823, 3.215, 21.853], [8.87, 8.732, 13.991], [9.574, 5.615, 23.868], [0.825, 5.94, 22.054], [4.031, 8.139, 18.373], [0.824, 8.466, 21.866], [10.266, 9.209, 17.192], [0.824, 9.722, 23.449], [6.074, 7.058, 22.346], [6.073, 3.173, 23.807], [4.39, 9.277, 19.928], [6.93, 0.912, 17.617], [5.362, 6.294, 16.756], [4.325, 5.94, 22.049], [2.574, 8.428, 23.82], [2.194, 1.323, 12.427], [7.944, 10.219, 13.523], [7.568, 6.51, 14.512], [0.693, 8.653, 18.985], [5.04, 3.944, 14.29], [3.774, 3.054, 13.475], [6.672, 3.378, 14.11], [8.022, 2.303, 16.069], [4.798, 3.191, 19.978], [4.148, 0.122, 17.548], [0.522, 1.236, 14.628], [9.977, 3.408, 15.27], [0.985, 6.96, 17.168], [4.998, 5.509, 13.479], [2.76, 6.876, 13.86], [10.187, 6.413, 14.579], [2.7, 10.342, 20.284], [8.102, 3.518, 12.446], [3.011, 7.256, 16.13], [9.027, 7.762, 16.81], [2.448, 0.396, 17.231], [7.29, 6.324, 18.631]]}, "structure_after_r2SCAN": {"cell_angstrom": [10.5, 10.5, 29.0], "elements": "Si O O O O O Si Si Si O O Si O O O O Si O Si O O Si Si O O O Si O O Si O O Si Si O Si O Si O O Si Si Si O O O O O Si O O O O O O O O O Si O O O Si O Si O Si O O O Si O Hf Hf Hf O O O O O O O O O O O O Hf Hf Hf O O Hf Hf Hf O Hf Hf O Hf Hf O O O O O Hf O O O Hf Hf O Hf O O O Hf O Hf O O O O O O O O Hf O O O O O O Hf Hf Hf O Hf O O O O O Ge O O Ge O O Pm Ge O Pm O O O O O O Pm Pm O Ge O", "tags": "1110001011101001010110000001010001111000110010010101001010110110100101012222112221122111111211222121212111221111211122122111122222122121222111221111111111111111111111", "positions_angstrom": [[9.73, 6.552, 10.738], [9.035, 5.442, 9.756], [5.309, 9.29, 9.998], [1.648, 9.165, 5.503], [3.771, 7.743, 5.125], [7.476, 1.032, 5.766], [2.921, 2.559, 12.02], [8.667, 5.42, 8.18], [8.729, 7.003, 13.657], [0.964, 9.707, 13.254], [6.391, 3.568, 11.034], [5.131, 8.196, 5.912], [6.611, 0.017, 14.918], [7.151, 5.95, 8.06], [3.136, 3.356, 7.069], [4.487, 7.772, 12.189], [9.757, 3.975, 6.157], [6.17, 9.533, 12.623], [4.71, 3.02, 7.041], [3.985, 2.362, 10.839], [1.938, 4.418, 9.193], [0.182, 9.459, 6.119], [2.316, 7.725, 5.822], [6.136, 0.165, 7.789], [9.752, 8.157, 5.782], [8.655, 4.036, 7.346], [6.038, 0.501, 6.229], [2.845, 9.566, 11.146], [9.465, 2.635, 5.352], [1.885, 4.899, 10.745], [4.958, 1.707, 6.103], [1.26, 6.576, 5.402], [10.224, 6.617, 5.967], [4.074, 8.63, 10.738], [8.352, 1.276, 13.55], [5.487, 2.558, 10.174], [6.06, 9.54, 19.488], [5.891, 5.716, 7.071], [1.317, 1.88, 8.37], [0.708, 3.971, 6.874], [6.411, 10.31, 9.334], [3.701, 6.247, 12.713], [0.189, 0.71, 8.529], [9.818, 6.382, 7.538], [8.719, 9.883, 11.909], [0.458, 9.828, 7.695], [9.933, 0.17, 5.404], [6.3, 1.144, 10.219], [9.016, 1.282, 6.12], [1.687, 3.558, 11.631], [6.062, 6.858, 5.897], [10.278, 0.225, 10.007], [9.345, 1.273, 7.74], [4.539, 5.926, 7.962], [3.478, 7.513, 9.778], [2.402, 7.455, 7.432], [9.796, 8.077, 10.237], [9.585, 5.311, 5.229], [2.312, 10.136, 12.582], [3.279, 5.508, 11.34], [4.741, 8.423, 7.483], [3.657, 9.969, 13.514], [9.154, 9.58, 10.432], [5.104, 2.772, 8.585], [4.929, 8.979, 13.461], [5.697, 9.625, 5.406], [1.774, 3.389, 7.939], [0.718, 5.974, 10.992], [5.662, 4.224, 6.471], [8.789, 6.478, 12.071], [3.788, 7.325, 8.239], [7.875, 9.642, 9.423], [4.029, 4.066, 23.086], [7.53, 9.319, 23.104], [5.779, 1.402, 21.99], [7.53, 0.287, 21.712], [7.983, 2.596, 18.396], [6.511, 8.174, 17.254], [5.781, 8.024, 23.474], [4.03, 2.813, 21.502], [7.533, 8.068, 21.519], [9.486, 0.101, 15.873], [1.536, 9.155, 16.066], [5.777, 5.213, 23.519], [5.776, -0.032, 23.526], [1.839, 1.609, 15.946], [5.645, 1.566, 19.886], [2.524, 3.408, 16.868], [4.58, 5.966, 18.406], [6.989, 6.391, 16.204], [5.519, 7.092, 19.897], [4.029, 0.286, 21.704], [8.43, 4.5, 18.525], [0.809, 6.291, 18.75], [4.029, 9.32, 23.101], [0.529, 0.287, 21.705], [0.529, 4.068, 23.092], [7.496, 0.702, 19.174], [4.032, 8.066, 21.518], [5.61, 9.732, 16.471], [7.528, 4.066, 23.09], [0.782, 0.286, 17.988], [2.279, -0.03, 23.522], [9.381, 0.872, 19.986], [-0.143, 4.555, 17.95], [5.172, 4.248, 19.258], [2.281, 6.656, 21.999], [9.276, 2.774, 23.465], [8.645, 9.388, 18.607], [4.238, 3.451, 15.976], [10.152, 5.08, 15.724], [0.401, 9.932, 19.708], [9.282, 8.026, 23.475], [7.39, 7.829, 19.146], [2.372, 6.686, 19.932], [5.026, 8.303, 14.908], [7.53, 5.542, 21.706], [9.279, 1.405, 21.994], [1.49, 4.392, 15.531], [9.281, 6.657, 22.0], [2.281, 5.215, 23.519], [2.715, 5.238, 17.812], [8.151, 4.624, 16.519], [9.196, 6.365, 19.686], [2.997, 2.447, 18.727], [2.281, 2.774, 23.457], [0.525, 2.814, 21.508], [9.28, -0.031, 23.526], [2.28, 1.403, 21.988], [7.529, 2.814, 21.504], [8.38, 8.532, 14.051], [9.279, 5.214, 23.52], [0.531, 5.539, 21.706], [3.819, 7.903, 17.965], [0.53, 8.065, 21.518], [10.022, 8.85, 16.828], [0.529, 9.321, 23.1], [5.78, 6.657, 21.998], [5.778, 2.772, 23.459], [4.093, 8.913, 19.629], [6.706, 0.622, 17.362], [5.026, 5.962, 16.452], [4.031, 5.539, 21.701], [2.28, 8.027, 23.472], [2.059, 1.238, 12.367], [7.689, 10.097, 13.398], [7.524, 6.021, 14.215], [0.399, 8.257, 18.648], [4.757, 3.814, 14.361], [3.621, 2.932, 13.406], [6.389, 3.236, 14.343], [7.789, 1.966, 15.845], [4.408, 2.786, 19.635], [3.834, -0.036, 17.179], [0.142, 1.126, 14.217], [9.514, 3.4, 14.578], [0.726, 6.735, 16.756], [4.829, 5.377, 13.502], [2.595, 6.792, 13.665], [10.109, 6.438, 14.265], [2.397, 9.974, 19.967], [7.838, 3.824, 12.795], [2.784, 7.066, 15.873], [8.774, 7.317, 16.576], [2.123, 0.119, 16.852], [6.965, 5.933, 18.289]]}, "notes_on_the_results": {"known_limit": "Where our DFT code holds a lanthanide's 4f shell in the core, it uses pslibrary's PAW files with an added f projector. That projector was set by agreement with VASP, so a repeat in VASP isn't wholly independent. "}, "run_times": ["melt and quench of 2 cells with the learned potential PET-MAD, 64 runs (166 atoms): 2,229 to 7,440 s each on 4 vCPUs (AMD EPYC, Intel Xeon).", "r²SCAN relaxation in our DFT code, 127 runs (166 atoms): 146 to 2,264 s each on 16 vCPUs (AMD EPYC, Intel Xeon).", "HSE06 single point in our DFT code, 4 runs (166 atoms): 524 to 1,050 s each on 16 vCPUs (AMD EPYC, Intel Xeon)."]}